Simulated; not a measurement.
{"formula": "Ag5IO6", "space_group": "R-3c", "property": "formation and cohesive energy", "units": {"formation energy": "eV per atom", "cohesive energy": "eV per atom"}, "notes": ["The measured volume is a single paper's, mostly at room temperature, and other papers' can differ from it by 1 or 2%.", "These energies are for 0 K, without zero-point motion, and without spin–orbit coupling unless their method names it.", "The starting structure is a measured one from the Crystallography Open Database, with 24 atoms in the primitive cell.", "A method without structure_from relaxed the crystal itself. Its time sums all of its runs on this crystal, with any search of magnetic orders. A method with structure_from starts from that ground state, whose runs its time leaves out, and so does one with relaxed_again_from, which then relaxes the crystal by its own method. Runs on elements and free atoms, which many crystals share, are mostly left out too. Machines differ, so like runs' times can differ severalfold. K-points are counted before symmetry."], "calculated": {"the local density approximation": [{"method": "LDA", "program": "our DFT code", "notes": ["Its PAW files were made for PBE, and in tests two programs' LDA formation energies typically differed by 0.01 eV per atom, and by 0.02 in oxides."], "values": {"formation energy": -0.331}, "volume_above_measured_percent": -6.2, "vCPU_hours": 0.44, "longest_run": "Our DFT code, LDA single point (24 atoms, 32 k-points, spin-polarised): 49 s on 4 vCPUs (Intel Xeon)"}], "GGAs": [{"method": "BLYP", "program": "our DFT code", "values": {"formation energy": -0.139}, "volume_above_measured_percent": 11.4, "vCPU_hours": 0.38, "longest_run": "Our DFT code, BLYP single point (24 atoms, 32 k-points, spin-polarised): 54 s on 4 vCPUs (Intel Xeon)"}, {"method": "PBE", "program": "VASP 6.6.1", "values": {"formation energy": -0.146}, "volume_above_measured_percent": 4.5}, {"method": "PBE", "program": "our DFT code", "values": {"formation energy": -0.136}, "volume_above_measured_percent": 4.7, "vCPU_hours": 0.33, "longest_run": "Our DFT code, PBE single point (24 atoms, 32 k-points, spin-polarised): 43 s on 4 vCPUs (Intel Xeon)"}, {"method": "PBEsol", "program": "our DFT code", "values": {"formation energy": -0.179}, "volume_above_measured_percent": -2.1, "vCPU_hours": 0.93, "longest_run": "Our DFT code, PBEsol single point (24 atoms, 32 k-points, spin-polarised): 46 s on 4 vCPUs (Intel Xeon)"}, {"method": "PBEsol", "program": "VASP 6.6.1", "values": {"formation energy": -0.192}, "volume_above_measured_percent": -2.1}, {"method": "revPBE", "program": "our DFT code", "values": {"formation energy": -0.033}, "volume_above_measured_percent": 9.1, "vCPU_hours": 0.35, "longest_run": "Our DFT code, revPBE single point (24 atoms, 32 k-points, spin-polarised): 54 s on 4 vCPUs (Intel Xeon)"}, {"method": "RPBE", "program": "our DFT code", "values": {"formation energy": -0.035}, "volume_above_measured_percent": 11.1, "vCPU_hours": 0.33, "longest_run": "Our DFT code, RPBE single point (24 atoms, 32 k-points, spin-polarised): 49 s on 4 vCPUs (Intel Xeon)"}], "GGAs with dispersion forces": [{"method": "BEEF-vdW", "program": "VASP 6.6.1", "values": {"formation energy": -0.189}, "volume_above_measured_percent": 7.3}, {"method": "optB86b-vdW", "program": "VASP 6.6.1", "values": {"formation energy": -0.251}, "volume_above_measured_percent": 0.5}, {"method": "optB88-vdW", "program": "VASP 6.6.1", "values": {"formation energy": -0.289}, "volume_above_measured_percent": 2.5}, {"method": "PBE+D3", "program": "our DFT code", "values": {"formation energy": -0.163}, "volume_above_measured_percent": 0.7, "vCPU_hours": 0.66, "longest_run": "Our DFT code, PBE+D3 single point (24 atoms, 32 k-points, spin-polarised): 48 s on 4 vCPUs (Intel Xeon)"}, {"method": "rev-vdW-DF2", "program": "VASP 6.6.1", "values": {"formation energy": -0.241}, "volume_above_measured_percent": 1.0}, {"method": "revPBE+D3", "program": "our DFT code", "values": {"formation energy": -0.095}, "volume_above_measured_percent": 0.6, "vCPU_hours": 0.41, "longest_run": "Our DFT code, revPBE+D3 single point (24 atoms, 32 k-points, spin-polarised): 54 s on 4 vCPUs (Intel Xeon)"}, {"method": "rVV10", "program": "VASP 6.6.1", "values": {"formation energy": -0.281}, "volume_above_measured_percent": 4.6}, {"method": "vdW-DF-cx", "program": "VASP 6.6.1", "values": {"formation energy": -0.21}, "volume_above_measured_percent": -1.3}, {"method": "vdW-DF2", "program": "VASP 6.6.1", "values": {"formation energy": -0.319}, "volume_above_measured_percent": 12.9}, {"method": "vdW-DF3-opt2", "program": "VASP 6.6.1", "values": {"formation energy": -0.267}, "volume_above_measured_percent": 0.4}], "meta-GGAs": [{"method": "LAK", "program": "VASP 6.6.1", "values": {"formation energy": -0.433}, "volume_above_measured_percent": 5.6}, {"method": "MS2", "program": "VASP 6.6.1", "values": {"formation energy": -0.17}, "volume_above_measured_percent": -1.0}, {"method": "revTPSS", "program": "VASP 6.6.1", "notes": ["In our tests this functional took one or more elements, which it isn't run on, to energies that seem too low by over 0.1 eV per atom. A compound could do the same."], "values": {"formation energy": -0.123}, "volume_above_measured_percent": -1.5}, {"method": "r²SCAN", "program": "our DFT code", "values": {"formation energy": -0.265, "cohesive energy": 2.99}, "volume_above_measured_percent": 0.0, "vCPU_hours": 0.54, "longest_run": "Our DFT code, r²SCAN single point (24 atoms, 32 k-points, spin-polarised): 33 s on 4 vCPUs (Intel Xeon)"}, {"method": "r²SCAN", "program": "VASP 6.6.1", "values": {"formation energy": -0.288, "cohesive energy": 2.99}, "volume_above_measured_percent": -0.2}, {"method": "r²SCAN+D3", "program": "our DFT code", "values": {"formation energy": -0.28}, "volume_above_measured_percent": -1.7, "vCPU_hours": 0.48, "longest_run": "Our DFT code, r²SCAN+D3 single point (24 atoms, 32 k-points, spin-polarised): 61 s on 4 vCPUs (Intel Xeon)"}, {"method": "r²SCAN+D4", "program": "our DFT code", "values": {"formation energy": -0.3}, "volume_above_measured_percent": -1.3, "vCPU_hours": 0.64, "longest_run": "Our DFT code, r²SCAN+D4 single point (24 atoms, 32 k-points, spin-polarised): 60 s on 4 vCPUs (Intel Xeon)"}, {"method": "r²SCAN+rVV10", "program": "our DFT code", "values": {"formation energy": -0.308, "cohesive energy": 3.17}, "volume_above_measured_percent": -1.8, "vCPU_hours": 0.69, "longest_run": "Our DFT code, r²SCAN+rVV10 single point (24 atoms, 32 k-points, spin-polarised): 64 s on 4 vCPUs (Intel Xeon)"}, {"method": "SCAN", "program": "VASP 6.6.1", "values": {"formation energy": -0.274}, "volume_above_measured_percent": -0.6}, {"method": "r²SCAN+rVV10, corrected for spin–orbit coupling", "program": "our DFT code", "structure_from": "r²SCAN+rVV10", "spin_orbit_shift_from": {"formation energy": "r²SCAN+rVV10+SOC in our DFT code"}, "values": {"formation energy": -0.298}, "vCPU_hours": 0.058, "longest_run": "Our DFT code, r²SCAN+rVV10+SOC single point with band energies (24 atoms, 49 k-points, bands at 8 k-points): 13 s on 16 vCPUs (AMD EPYC)"}, {"method": "r²SCAN, corrected for spin–orbit coupling", "program": "our DFT code", "structure_from": "r²SCAN", "spin_orbit_shift_from": {"formation energy": "r²SCAN+SOC in our DFT code"}, "values": {"formation energy": -0.255}, "vCPU_hours": 0.067, "longest_run": "Our DFT code, r²SCAN+SOC single point with band energies (24 atoms, 49 k-points, bands at 8 k-points): 15 s on 16 vCPUs (AMD EPYC)"}], "hybrid functionals": [{"method": "B3LYP", "program": "our DFT code", "values": {"formation energy": -0.166}, "volume_above_measured_percent": 7.2, "vCPU_hours": 3.1, "longest_run": "Our DFT code, B3LYP relaxation (24 atoms, 32 k-points, 6 steps): 93 s on 16 vCPUs (AMD EPYC)"}, {"method": "HSE06", "program": "our DFT code", "values": {"formation energy": -0.139}, "volume_above_measured_percent": 2.0, "vCPU_hours": 4.4, "longest_run": "Our DFT code, HSE06 single point (24 atoms, 32 k-points): 3.4 min on 16 vCPUs (Intel Xeon)"}, {"method": "HSE06", "program": "VASP 6.6.1", "values": {"formation energy": -0.154}, "volume_above_measured_percent": 1.9}, {"method": "HSE06+D3", "program": "our DFT code", "values": {"formation energy": -0.144}, "volume_above_measured_percent": -2.5, "vCPU_hours": 2.9, "longest_run": "Our DFT code, HSE06+D3 single point (24 atoms, 32 k-points, spin-polarised): 2.0 min on 32 vCPUs (AMD EPYC)"}, {"method": "HSEsol", "program": "our DFT code", "values": {"formation energy": -0.176}, "volume_above_measured_percent": -2.8, "vCPU_hours": 6.1, "longest_run": "Our DFT code, HSEsol relaxation (24 atoms, 32 k-points, 6 steps): 10 min on 16 vCPUs (AMD EPYC)"}, {"method": "PBE0", "program": "our DFT code", "values": {"formation energy": -0.152}, "volume_above_measured_percent": 1.8, "vCPU_hours": 2.9, "longest_run": "Our DFT code, PBE0 relaxation (24 atoms, 32 k-points, 6 steps): 94 s on 16 vCPUs (AMD EPYC)"}, {"method": "r²SCAN0", "program": "our DFT code", "values": {"formation energy": -0.255}, "volume_above_measured_percent": -0.9, "vCPU_hours": 3.2, "longest_run": "Our DFT code, r²SCAN0 single point (24 atoms, 32 k-points, spin-polarised): 89 s on 32 vCPUs (AMD EPYC)"}, {"method": "r²SCANh", "program": "our DFT code", "values": {"formation energy": -0.258}, "volume_above_measured_percent": -0.4, "vCPU_hours": 3.5, "longest_run": "Our DFT code, r²SCANh single point (24 atoms, 49 k-points): 3.2 min on 16 vCPUs (Intel Xeon)"}, {"method": "HSE06, corrected for spin–orbit coupling", "program": "our DFT code", "structure_from": "HSE06", "spin_orbit_shift_from": {"formation energy": "r²SCAN+SOC in our DFT code"}, "values": {"formation energy": -0.129}, "vCPU_hours": 1.7, "longest_run": "Our DFT code, HSE06+SOC single point (24 atoms, 32 k-points): 3.0 min on 32 vCPUs (Intel Xeon)"}]}, "without_a_value": [{"methods": ["AM05 in VASP"], "why": "It ran, and gave no value of this that we count. Its report says: Elemental O couldn't be calculated in AM05, so there is no formation energy."}, {"methods": ["r²SCAN in ABINIT"]}, {"methods": ["r²SCAN-L in VASP"], "why": "Our set-up doesn't run it."}, {"methods": ["OFR2 in VASP"], "why": "Our set-up doesn't run it."}]}